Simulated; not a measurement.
{"formula": "PdAsSe3", "space_group": "P2_1/m", "property": "band gap", "method": {"name": "HSE06, without phonons or spin–orbit coupling", "program": "dft", "known_error": "In our tests HSE06 closed several narrow gaps, of up to 0.3 eV, and an optical one of 0.75 eV. A zero can also be false where the real crystal has a lower symmetry."}, "notes": ["The calculation keeps the crystal's symmetry, so it could miss a gap that needs orbitals or charges to order, or atoms to pair."], "values": {"band_gap_eV": 0.0}, "structure": {"cell": {"a": 6.365, "b": 3.724, "c": 9.075, "beta": 90.53}, "sites": [["Pd", "2e", 0.0835, 0.25, 0.3217], ["As", "2e", 0.411, 0.25, 0.6976], ["Se", "2e", 0.0867, 0.25, 0.8344], ["Se", "2e", 0.4041, 0.25, 0.158], ["Se", "2e", 0.7816, 0.25, 0.501]], "relaxed_in": "r²SCAN+rVV10", "starting_structure": "a calculated one from the Alexandria database"}, "ground_state": {"method": "r²SCAN+rVV10", "program": "dft", "energy_above_hull_meV_per_atom": 70, "band_gap_eV": 0.0, "magnetic_order": "none"}, "run_times": {"this_property": ["HSE06 single point with band energies (10 atoms, 72 k-points, bands at 10 k-points): 60 s on 16 vCPUs (Intel Xeon).", "HSE06 single point (10 atoms, 72 k-points): 33 s on 16 vCPUs (Intel Xeon).", "Together these used 25 vCPU-minutes."]}}